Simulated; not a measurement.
{"formula": "MnGeBr4", "space_group": "C2/m", "property": "electric field gradients and quadrupole couplings", "method": {"name": "r²SCAN+U+rVV10 (U = 1.7 eV on Mn)", "program": "dft", "known_error": "In our tests on 74 crystals, none a known magnet or with a U, 83 quadrupole couplings lay typically 10% from the measured ones, but small ones can be far off, and in four salts with nearly degenerate d orbitals Fe's Mössbauer splittings were mostly 1.6 to 3 times too large."}, "notes": ["The gradients are for atoms at rest. Vzz is the tensor's principal value of largest size. A coupling is the size of eQVzz/h, for the isotope's tabulated quadrupole moment Q (Stone, IAEA, INDC(NDS)-0833, 2021). A site's number counts its element's sites in the structure's order.", "The gradients are those of the magnetic state, whose order, uneven filling of the orbitals or slight distortion can give a site a gradient or an asymmetry that the structure's symmetry forbids. Where it makes a site's atoms differ, the largest is given. An NQR line leaves out the hyperfine field of that order, which would split it.", "The remaining notes are on the crystal's structure and ground state.", "In our tests on five chlorides and bromides, the gap in r²SCAN with a U was up to 1.5 eV too narrow.", "r²SCAN+U+rVV10 can choose the wrong magnetic order, or give one to a crystal that really has none."], "caution": "Some of these results are doubtful; see the notes after them.", "structure": {"cell": {"a": 12.746, "b": 3.916, "c": 6.866, "beta": 100.37}, "sites": [["Mn", "2a", 0, 0, 0], ["Ge", "2d", 0, 0.5, 0.5], ["Br", "4i", 0.1256, 0, 0.3621], ["Br", "4i", 0.3783, 0, 0.117]], "relaxed_in": "r²SCAN+U+rVV10 (U = 1.7 eV on Mn)", "starting_structure": "a calculated one from the Alexandria database"}, "values": {"sites": {"Mn": {"Vzz_1e21_V_per_m2": 0.42, "asymmetry": 0.28, "isotope": "55Mn", "quadrupole_coupling_size_MHz": 3.33, "highest_NQR_line_MHz": 0.984}, "Ge": {"Vzz_1e21_V_per_m2": 0.84, "asymmetry": 0.27, "isotope": "73Ge", "quadrupole_coupling_size_MHz": 3.98, "highest_NQR_line_MHz": 0.659}, "Br1": {"Vzz_1e21_V_per_m2": -4.21, "asymmetry": 0.87, "Vzz_axis": "at 20° to its shortest bond (to Mn)", "isotope": "79Br", "quadrupole_coupling_size_MHz": 31.4, "highest_NQR_line_MHz": 17.6}, "Br2": {"Vzz_1e21_V_per_m2": -4.97, "asymmetry": 0.66, "Vzz_axis": "at 49° to its shortest bond (to Mn)", "isotope": "79Br", "quadrupole_coupling_size_MHz": 37.1, "highest_NQR_line_MHz": 19.8}}}, "ground_state": {"method": "r²SCAN+U+rVV10", "program": "dft", "energy_above_hull_meV_per_atom": 10, "magnetic_order": "antiferromagnetic"}, "notes_on_the_results": {"notes": ["By Löwdin's projections, Br1's p orbital along the axis of Vzz holds 1.85 electrons, and the two across it 1.75 each on average; Br2's p orbital along the axis of Vzz holds 1.87 electrons, and the two across it 1.80 each on average. These counts move charge from anions to cations, so they compare only between sites with like neighbours, and to about 0.03 electron. In our tests an imbalance of under 0.2 electron followed the gradient poorly.", "Where the asymmetry is near 1, Vzz's sign and axis say little."]}, "run_times": {"this_property": ["r²SCAN+U+rVV10 single point with electric field gradients (12 atoms, 120 k-points, spin-polarised): 37 s on 16 vCPUs (Intel Xeon).", "r²SCAN+U+rVV10 single point (12 atoms, 120 k-points, spin-polarised): 39 s on 16 vCPUs (Intel Xeon).", "Together these used 20 vCPU-minutes."]}}